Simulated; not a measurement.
{"material": "amorphous Hf₀.₅Si₀.₅O₁.₂₂N₀.₅₂ on GaN", "family": "amorphous insulators on GaN and silicon carbide", "design": {"channel": "GaN", "host": "Hf", "guest": "Si", "share": 0.5, "nitrogen": 0.3}, "what": "one periodic stack of amorphous Hf₀.₅Si₀.₅O₁.₂₂N₀.₅₂ and GaN(0001), with two interfaces", "formula": "Ga120Hf21H18N144O57Si21", "method": "Quenched from the melt with the learned potential PET-MAD, and partly relaxed in r²SCAN with the channel's inner planes held. The barriers use this stack's line-up, HSE06 edges for the channel, and dielectric-dependent PBE0 edges for the vibrating glass. The channel is two mirrored halves, whose backs are capped with hydrogen and face each other across a gap.", "check_against_measurements": {"summary": "Barriers for holes were compared with 18 photoemission values from three groups, mostly of simple oxides on GaN. A change of insulator within one group's values was 0.63 eV off, against 1.03 eV for predicting no change, but among the metal oxides alone it was hardly better than predicting no change. Barriers for electrons failed the same check (1.6 eV off, no better than no change), and oxynitrides, the interface's own dipole and the other properties are unchecked.", "properties": {"barrier for holes": {"bar": "missed, with an error in a change of 0.63 eV, where 0.5 was allowed and predicting no change gives 1.03", "least_change_taken_as_resolved": "0.65 eV"}}, "failed": {"barrier for electrons": "an error in a change of 1.63 eV, against a bar of 0.50 and 1.60 for predicting no change"}}, "known_limit": "Against 12 measured cases on GaN and SiC, ten of this method's conduction edges were within about 0.8 eV, as often high as low. MgO's was about 3 eV too low, and that of an oxide of Al and Ti 1.5 eV too high. So a change in the barrier for electrons between insulators was no better than predicting none.", "caveats": ["By our own rule, a cell is partly crystallised if its cations' strongest Bragg peak is over half a perfect crystal's. Glassy ones have 0.15 to 0.4 of it, and some lie between.", "The hybrid's gaps of these glasses can miss those of real films by about 2 eV either way. Silica's is 9.9 eV against a measured 8.9 (Afanas'ev and Stesmans, 2000), and MgO's barriers on GaN are 2.3 eV for holes and 0.1 for electrons, against a measured 1.2 and 2.8 (Supardan and colleagues, 2019)."], "against_photoemission": "This very pair wasn't compared. In the check's HfO₂ on GaN, the barrier for holes is 0.31 eV above the median of 2 series of measurements (whose values span 1.3 eV). In the check's SiO₂ on GaN, the barrier for holes is within 0.1 eV of the median of 2 series of measurements (whose values span 1.2 eV). Nitrogen moves the valence edge, and this design may miss by another amount.", "quench_ps": 13.8, "partly_crystallised": false, "strongest_bragg_peak_of_the_cations": 0.258, "barriers_ev": {"electrons": 2.62, "holes": -0.287}, "r2scan_gap_at_one_k_point_ev": 0.841, "largest_force_left_ev_angstrom": 0.049, "structure_from_learned_potential": {"lattice_angstrom": [[9.567, 5.524, 0.0], [-9.567, 5.524, 0.0], [0.0, 0.0, 45.567]], "sites_fractional": [["Ga", 0.0089, 0.5103, 0.6139], ["Ga", 0.1755, 0.8402, 0.6151], ["Ga", 0.0048, 0.0125, 0.6176], ["Ga", 0.1713, 0.3391, 0.6082], ["Ga", 0.3453, 0.6784, 0.6157], ["Ga", 0.3357, 0.1706, 0.6168], ["Ga", 0.5014, 0.5032, 0.6171], ["Ga", 0.6687, 0.8377, 0.6175], ["Ga", 0.508, 0.0118, 0.6134], ["Ga", 0.6746, 0.3433, 0.6116], ["Ga", 0.8384, 0.6743, 0.6245], ["Ga", 0.8329, 0.1663, 0.6145], ["N", 0.176, 0.6747, 0.6009], ["N", 0.3362, 0.0059, 0.6003], ["N", 0.1717, 0.1727, 0.6007], ["N", 0.3373, 0.5067, 0.6007], ["N", 0.509, 0.8442, 0.601], ["N", 0.5016, 0.3373, 0.6024], ["N", 0.6723, 0.6697, 0.6046], ["N", 0.8367, 0.002, 0.602], ["N", 0.675, 0.1763, 0.5989], ["N", 0.8431, 0.5152, 0.602], ["N", 0.0037, 0.8405, 0.6059], ["N", 0.0018, 0.3369, 0.6023], ["Ga", 0.1688, 0.6685, 0.5584], ["Ga", 0.3336, 0.0006, 0.5582], ["Ga", 0.1672, 0.1652, 0.5579], ["Ga", 0.3358, 0.5026, 0.5578], ["Ga", 0.5018, 0.835, 0.5586], ["Ga", 0.4991, 0.3335, 0.559], ["Ga", 0.6689, 0.6673, 0.5606], ["Ga", 0.8333, 0.9993, 0.5591], ["Ga", 0.6671, 0.1672, 0.5573], ["Ga", 0.835, 0.5039, 0.5591], ["Ga", 0.9991, 0.833, 0.5606], ["Ga", 0.9983, 0.3333, 0.5579], ["N", 0.0, 0.5, 0.5447], ["N", 0.1667, 0.8333, 0.5447], ["N", 0.0, 0.0, 0.5447], ["N", 0.1667, 0.3333, 0.5447], ["N", 0.3333, 0.6667, 0.5447], ["N", 0.3333, 0.1667, 0.5447], ["N", 0.5, 0.5, 0.5447], ["N", 0.6667, 0.8333, 0.5447], ["N", 0.5, 0.0, 0.5447], ["N", 0.6667, 0.3333, 0.5447], ["N", 0.8333, 0.6667, 0.5447], ["N", 0.8333, 0.1667, 0.5447], ["Ga", 0.0, 0.5, 0.5017], ["Ga", 0.1667, 0.8333, 0.5017], ["Ga", 0.0, 0.0, 0.5017], ["Ga", 0.1667, 0.3333, 0.5017], ["Ga", 0.3333, 0.6667, 0.5017], ["Ga", 0.3333, 0.1667, 0.5017], ["Ga", 0.5, 0.5, 0.5017], ["Ga", 0.6667, 0.8333, 0.5017], ["Ga", 0.5, 0.0, 0.5017], ["Ga", 0.6667, 0.3333, 0.5017], ["Ga", 0.8333, 0.6667, 0.5017], ["Ga", 0.8333, 0.1667, 0.5017], ["N", 0.1667, 0.6667, 0.4877], ["N", 0.3333, 1.0, 0.4877], ["N", 0.1667, 0.1667, 0.4877], ["N", 0.3333, 0.5, 0.4877], ["N", 0.5, 0.8333, 0.4877], ["N", 0.5, 0.3333, 0.4877], ["N", 0.6667, 0.6667, 0.4877], ["N", 0.8333, 1.0, 0.4877], ["N", 0.6667, 0.1667, 0.4877], ["N", 0.8333, 0.5, 0.4877], ["N", 0.0, 0.8333, 0.4877], ["N", 1.0, 0.3333, 0.4877], ["Ga", 0.1667, 0.6667, 0.4448], ["Ga", 0.3333, 1.0, 0.4448], ["Ga", 0.1667, 0.1667, 0.4448], ["Ga", 0.3333, 0.5, 0.4448], ["Ga", 0.5, 0.8333, 0.4448], ["Ga", 0.5, 0.3333, 0.4448], ["Ga", 0.6667, 0.6667, 0.4448], ["Ga", 0.8333, 1.0, 0.4448], ["Ga", 0.6667, 0.1667, 0.4448], ["Ga", 0.8333, 0.5, 0.4448], ["Ga", 0.0, 0.8333, 0.4448], ["Ga", 1.0, 0.3333, 0.4448], ["N", 0.0, 0.5, 0.4307], ["N", 0.1667, 0.8333, 0.4307], ["N", 0.0, 0.0, 0.4307], ["N", 0.1667, 0.3333, 0.4307], ["N", 0.3333, 0.6667, 0.4307], ["N", 0.3333, 0.1667, 0.4307], ["N", 0.5, 0.5, 0.4307], ["N", 0.6667, 0.8333, 0.4307], ["N", 0.5, 0.0, 0.4307], ["N", 0.6667, 0.3333, 0.4307], ["N", 0.8333, 0.6667, 0.4307], ["N", 0.8333, 0.1667, 0.4307], ["Ga", 0.0, 0.5, 0.3878], ["Ga", 0.1667, 0.8333, 0.3878], ["Ga", 0.0, 0.0, 0.3878], ["Ga", 0.1667, 0.3333, 0.3878], ["Ga", 0.3333, 0.6667, 0.3878], ["Ga", 0.3333, 0.1667, 0.3878], ["Ga", 0.5, 0.5, 0.3878], ["Ga", 0.6667, 0.8333, 0.3878], ["Ga", 0.5, 0.0, 0.3878], ["Ga", 0.6667, 0.3333, 0.3878], ["Ga", 0.8333, 0.6667, 0.3878], ["Ga", 0.8333, 0.1667, 0.3878], ["N", 0.1667, 0.6667, 0.3737], ["N", 0.3333, 1.0, 0.3737], ["N", 0.1667, 0.1667, 0.3737], ["N", 0.3333, 0.5, 0.3737], ["N", 0.5, 0.8333, 0.3737], ["N", 0.5, 0.3333, 0.3737], ["N", 0.6667, 0.6667, 0.3737], ["N", 0.8333, 1.0, 0.3737], ["N", 0.6667, 0.1667, 0.3737], ["N", 0.8333, 0.5, 0.3737], ["N", 0.0, 0.8333, 0.3737], ["N", 1.0, 0.3333, 0.3737], ["H", 0.3333, 1.0, 0.3513], ["H", 0.1667, 0.1667, 0.3513], ["H", 0.3333, 0.5, 0.3513], ["H", 0.5, 0.8333, 0.3513], ["H", 0.6667, 0.6667, 0.3513], ["H", 0.6667, 0.1667, 0.3513], ["H", 0.8333, 0.5, 0.3513], ["H", 0.0, 0.8333, 0.3513], ["H", 1.0, 0.3333, 0.3513], ["Ga", 0.9946, 0.4913, 0.0055], ["Ga", 0.156, 0.8218, 0.9981], ["Ga", 0.9975, 0.9994, 0.0012], ["Ga", 0.1709, 0.3314, 0.0004], ["Ga", 0.3322, 0.6662, 0.9979], ["Ga", 0.3281, 0.1575, 0.9981], ["Ga", 0.4932, 0.4935, 0.0002], ["Ga", 0.6576, 0.8224, 0.0007], ["Ga", 0.4972, 0.9933, 0.9995], ["Ga", 0.6554, 0.3189, 0.0016], ["Ga", 0.8256, 0.6638, 0.0049], ["Ga", 0.8242, 0.1488, 0.0005], ["N", 0.1623, 0.6592, 0.0133], ["N", 0.3259, 0.9884, 0.0125], ["N", 0.1678, 0.1655, 0.0146], ["N", 0.3309, 0.5015, 0.0135], ["N", 0.4921, 0.8274, 0.0145], ["N", 0.4914, 0.3259, 0.0144], ["N", 0.6565, 0.6576, 0.0157], ["N", 0.827, 0.9872, 0.0156], ["N", 0.6646, 0.1586, 0.0147], ["N", 0.827, 0.4914, 0.0139], ["N", 0.9979, 0.8308, 0.0144], ["N", 0.9948, 0.3229, 0.0123], ["Ga", 0.1684, 0.6678, 0.0572], ["Ga", 0.3327, 0.9989, 0.0561], ["Ga", 0.168, 0.1667, 0.0571], ["Ga", 0.3337, 0.5012, 0.0568], ["Ga", 0.4989, 0.8328, 0.057], ["Ga", 0.4978, 0.3322, 0.057], ["Ga", 0.6643, 0.6659, 0.058], ["Ga", 0.8326, 0.9977, 0.0577], ["Ga", 0.6662, 0.1649, 0.0574], ["Ga", 0.8315, 0.4984, 0.0581], ["Ga", 0.0014, 0.8345, 0.0574], ["Ga", 0.9995, 0.3303, 0.0573], ["N", 0.0, 0.5, 0.071], ["N", 0.1667, 0.8333, 0.071], ["N", 0.0, 0.0, 0.071], ["N", 0.1667, 0.3333, 0.071], ["N", 0.3333, 0.6667, 0.071], ["N", 0.3333, 0.1667, 0.071], ["N", 0.5, 0.5, 0.071], ["N", 0.6667, 0.8333, 0.071], ["N", 0.5, 0.0, 0.071], ["N", 0.6667, 0.3333, 0.071], ["N", 0.8333, 0.6667, 0.071], ["N", 0.8333, 0.1667, 0.071], ["Ga", 0.0, 0.5, 0.114], ["Ga", 0.1667, 0.8333, 0.114], ["Ga", 0.0, 0.0, 0.114], ["Ga", 0.1667, 0.3333, 0.114], ["Ga", 0.3333, 0.6667, 0.114], ["Ga", 0.3333, 0.1667, 0.114], ["Ga", 0.5, 0.5, 0.114], ["Ga", 0.6667, 0.8333, 0.114], ["Ga", 0.5, 0.0, 0.114], ["Ga", 0.6667, 0.3333, 0.114], ["Ga", 0.8333, 0.6667, 0.114], ["Ga", 0.8333, 0.1667, 0.114], ["N", 0.1667, 0.6667, 0.128], ["N", 0.3333, 1.0, 0.128], ["N", 0.1667, 0.1667, 0.128], ["N", 0.3333, 0.5, 0.128], ["N", 0.5, 0.8333, 0.128], ["N", 0.5, 0.3333, 0.128], ["N", 0.6667, 0.6667, 0.128], ["N", 0.8333, 1.0, 0.128], ["N", 0.6667, 0.1667, 0.128], ["N", 0.8333, 0.5, 0.128], ["N", 0.0, 0.8333, 0.128], ["N", 1.0, 0.3333, 0.128], ["Ga", 0.1667, 0.6667, 0.171], ["Ga", 0.3333, 1.0, 0.171], ["Ga", 0.1667, 0.1667, 0.171], ["Ga", 0.3333, 0.5, 0.171], ["Ga", 0.5, 0.8333, 0.171], ["Ga", 0.5, 0.3333, 0.171], ["Ga", 0.6667, 0.6667, 0.171], ["Ga", 0.8333, 1.0, 0.171], ["Ga", 0.6667, 0.1667, 0.171], ["Ga", 0.8333, 0.5, 0.171], ["Ga", 0.0, 0.8333, 0.171], ["Ga", 1.0, 0.3333, 0.171], ["N", 0.0, 0.5, 0.185], ["N", 0.1667, 0.8333, 0.185], ["N", 0.0, 0.0, 0.185], ["N", 0.1667, 0.3333, 0.185], ["N", 0.3333, 0.6667, 0.185], ["N", 0.3333, 0.1667, 0.185], ["N", 0.5, 0.5, 0.185], ["N", 0.6667, 0.8333, 0.185], ["N", 0.5, 0.0, 0.185], ["N", 0.6667, 0.3333, 0.185], ["N", 0.8333, 0.6667, 0.185], ["N", 0.8333, 0.1667, 0.185], ["Ga", 0.0, 0.5, 0.228], ["Ga", 0.1667, 0.8333, 0.228], ["Ga", 0.0, 0.0, 0.228], ["Ga", 0.1667, 0.3333, 0.228], ["Ga", 0.3333, 0.6667, 0.228], ["Ga", 0.3333, 0.1667, 0.228], ["Ga", 0.5, 0.5, 0.228], ["Ga", 0.6667, 0.8333, 0.228], ["Ga", 0.5, 0.0, 0.228], ["Ga", 0.6667, 0.3333, 0.228], ["Ga", 0.8333, 0.6667, 0.228], ["Ga", 0.8333, 0.1667, 0.228], ["N", 0.1667, 0.6667, 0.242], ["N", 0.3333, 1.0, 0.242], ["N", 0.1667, 0.1667, 0.242], ["N", 0.3333, 0.5, 0.242], ["N", 0.5, 0.8333, 0.242], ["N", 0.5, 0.3333, 0.242], ["N", 0.6667, 0.6667, 0.242], ["N", 0.8333, 1.0, 0.242], ["N", 0.6667, 0.1667, 0.242], ["N", 0.8333, 0.5, 0.242], ["N", 0.0, 0.8333, 0.242], ["N", 1.0, 0.3333, 0.242], ["H", 0.3333, 1.0, 0.2644], ["H", 0.1667, 0.1667, 0.2644], ["H", 0.3333, 0.5, 0.2644], ["H", 0.5, 0.8333, 0.2644], ["H", 0.6667, 0.6667, 0.2644], ["H", 0.6667, 0.1667, 0.2644], ["H", 0.8333, 0.5, 0.2644], ["H", 0.0, 0.8333, 0.2644], ["H", 1.0, 0.3333, 0.2644], ["N", 0.2925, 0.1237, 0.6572], ["Si", 0.419, 0.5836, 0.6751], ["N", 0.1594, 0.3867, 0.9024], ["O", 0.7621, 0.8798, 0.9089], ["O", 0.8244, 0.0444, 0.8002], ["O", 0.2402, 0.8539, 0.7832], ["N", 0.9447, 0.4446, 0.8811], ["O", 0.693, 0.4758, 0.7376], ["O", 0.1204, 0.3038, 0.7981], ["O", 0.7357, 0.9557, 0.8524], ["N", 0.5276, 0.6654, 0.7043], ["O", 0.4793, 0.7699, 0.8413], ["O", 0.6034, 0.9462, 0.7028], ["Hf", 0.1424, 0.9973, 0.9315], ["O", 0.9655, 0.955, 0.8324], ["Si", 0.2041, 0.2683, 0.8883], ["O", 0.7215, 0.21, 0.8546], ["Si", 0.6716, 0.1924, 0.6653], ["Hf", 0.562, 0.4393, 0.8752], ["O", 0.9038, 0.1564, 0.7408], ["O", 0.1878, 0.3494, 0.9596], ["Si", 0.1842, 0.6777, 0.9375], ["O", 0.1518, 0.6498, 0.8339], ["O", 0.1926, 0.2307, 0.7008], ["Si", 0.1525, 0.1055, 0.6766], ["Si", 0.5978, 0.4593, 0.7662], ["Hf", 0.8771, 0.5025, 0.6799], ["O", 0.3133, 0.6698, 0.9551], ["O", 0.8082, 0.8917, 0.7064], ["N", 0.6555, 0.594, 0.9049], ["O", 0.3752, 0.0014, 0.7014], ["Hf", 0.6459, 0.462, 0.9393], ["Hf", 0.6637, 0.042, 0.7788], ["O", 0.1829, 0.0349, 0.7889], ["N", 0.7751, 0.2562, 0.7712], ["Hf", 0.4539, 0.6743, 0.7491], ["O", 0.5715, 0.3077, 0.9083], ["N", 0.731, 0.2431, 0.7002], ["Si", 0.6149, 0.6063, 0.8071], ["O", 0.0252, 0.0876, 0.6555], ["Hf", 0.591, 0.0087, 0.8566], ["N", 0.0396, 0.5421, 0.7771], ["Si", 0.4358, 0.6199, 0.8548], ["O", 0.3649, 0.9063, 0.8579], ["Hf", 0.3941, 0.102, 0.7885], ["O", 0.0053, 0.3014, 0.6899], ["O", 0.6096, 0.2888, 0.9627], ["Si", 0.9249, 0.4253, 0.918], ["Hf", 0.1514, 0.5406, 0.8734], ["O", 0.8723, 0.2649, 0.9252], ["Si", 0.09, 0.8676, 0.7838], ["O", 0.3697, 0.3571, 0.9011], ["Hf", 0.1352, 0.6954, 0.7471], ["O", 0.3989, 0.2417, 0.8163], ["O", 0.3372, 0.6733, 0.7829], ["Si", 0.1492, 0.3495, 0.7069], ["O", 0.0946, 0.9607, 0.695], ["O", 0.0302, 0.0398, 0.962], ["O", 0.6108, 0.7985, 0.962], ["N", 0.8518, 0.5154, 0.9319], ["Hf", 0.2149, 0.68, 0.6805], ["O", 0.2119, 0.2425, 0.8544], ["O", 0.9421, 0.7977, 0.919], ["O", 0.904, 0.443, 0.8249], ["Si", 0.458, 0.9378, 0.7206], ["Hf", 0.0194, 0.2096, 0.9365], ["N", 0.8547, 0.6633, 0.6671], ["Hf", 0.6584, 0.2665, 0.7402], ["O", 0.039, 0.5356, 0.6546], ["O", 0.276, 0.5067, 0.8438], ["N", 0.021, 0.8031, 0.7506], ["O", 0.5781, 0.0213, 0.9033], ["O", 0.4832, 0.4845, 0.9589], ["Hf", 0.8413, 0.1222, 0.7013], ["N", 0.5136, 0.0528, 0.7491], ["O", 0.3182, 0.1167, 0.9581], ["Si", 0.3548, 0.0171, 0.667], ["O", 0.4576, 0.4844, 0.6562], ["Hf", 0.9383, 0.7911, 0.708], ["N", 0.5136, 0.0699, 0.6526], ["N", 0.0988, 0.1239, 0.9078], ["N", 0.5117, 0.0099, 0.8105], ["O", 0.7123, 0.3473, 0.6517], ["Si", 0.9333, 0.6813, 0.9433], ["Hf", 0.4845, 0.1181, 0.9298], ["Si", 0.7932, 0.758, 0.8985], ["O", 0.6776, 0.8397, 0.6572], ["O", 0.4153, 0.6246, 0.8905], ["N", 0.0294, 0.6321, 0.7081], ["O", 0.0699, 0.5091, 0.9391], ["Hf", 0.2919, 0.3454, 0.8181], ["O", 0.826, 0.0927, 0.9617], ["Hf", 0.9954, 0.3273, 0.7706], ["O", 0.7845, 0.1456, 0.6539], ["Si", 0.8174, 0.3771, 0.8546], ["O", 0.2602, 0.4955, 0.6908], ["N", 0.5167, 0.5377, 0.8395], ["Si", 0.0131, 0.5926, 0.8102], ["Si", 0.9834, 0.8259, 0.8443], ["O", 0.5, 0.2849, 0.7641], ["O", 0.8058, 0.6646, 0.9648], ["N", 0.3736, 0.6879, 0.6559], ["Si", 0.2488, 0.872, 0.8829], ["O", 0.6023, 0.8534, 0.7591], ["N", 0.9968, 0.7462, 0.8127], ["Si", 0.8117, 0.9336, 0.8242], ["O", 0.1134, 0.8652, 0.8662], ["O", 0.8454, 0.7473, 0.8658], ["Hf", 0.6701, 0.9552, 0.9357], ["O", 0.7166, 0.772, 0.8114], ["Si", 0.6493, 0.8236, 0.6919], ["Hf", 0.3451, 0.7964, 0.8138], ["O", 0.5252, 0.0019, 0.9593], ["N", 0.1063, 0.7639, 0.9564], ["O", 0.6931, 0.5194, 0.7968], ["N", 0.3301, 0.7618, 0.723], ["N", 0.2062, 0.7153, 0.901], ["O", 0.2362, 0.8517, 0.6561], ["N", 0.3024, 0.9979, 0.9084], ["Hf", 0.3478, 0.5005, 0.9276], ["O", 0.7165, 0.4415, 0.8572], ["O", 0.1518, 0.4034, 0.7399], ["N", 0.5029, 0.5413, 0.7759]]}, "structure_after_r2scan": {"lattice_angstrom": [[9.567, 5.524, 0.0], [-9.567, 5.524, 0.0], [0.0, 0.0, 45.567]], "sites_fractional": [["Ga", 0.009, 0.51, 0.6144], ["Ga", 0.1759, 0.8399, 0.6154], ["Ga", 0.0056, 0.0126, 0.6176], ["Ga", 0.1716, 0.3386, 0.6092], ["Ga", 0.3452, 0.6777, 0.6158], ["Ga", 0.3355, 0.1695, 0.6169], ["Ga", 0.501, 0.5029, 0.6171], ["Ga", 0.669, 0.8376, 0.6174], ["Ga", 0.5085, 0.0118, 0.6136], ["Ga", 0.6751, 0.3428, 0.6118], ["Ga", 0.8381, 0.6734, 0.6248], ["Ga", 0.8331, 0.1662, 0.6149], ["N", 0.1758, 0.6745, 0.601], ["N", 0.3367, 0.0056, 0.6002], ["N", 0.1725, 0.1729, 0.6006], ["N", 0.3373, 0.5061, 0.6006], ["N", 0.5093, 0.8442, 0.6009], ["N", 0.5021, 0.337, 0.6024], ["N", 0.6719, 0.6694, 0.6044], ["N", 0.8373, 0.0024, 0.602], ["N", 0.6755, 0.176, 0.5988], ["N", 0.8435, 0.5147, 0.602], ["N", 0.0044, 0.8406, 0.6058], ["N", 0.0021, 0.3368, 0.6024], ["Ga", 0.1687, 0.6685, 0.5587], ["Ga", 0.3336, 0.0005, 0.5584], ["Ga", 0.1674, 0.1656, 0.5581], ["Ga", 0.3356, 0.5024, 0.558], ["Ga", 0.502, 0.8351, 0.5588], ["Ga", 0.4992, 0.3335, 0.5593], ["Ga", 0.6688, 0.6673, 0.5608], ["Ga", 0.8333, 0.9994, 0.5593], ["Ga", 0.6672, 0.1672, 0.5575], ["Ga", 0.8353, 0.5041, 0.5594], ["Ga", 0.9992, 0.833, 0.561], ["Ga", 0.9985, 0.3334, 0.5584], ["N", 0.0, 0.5, 0.5447], ["N", 0.1667, 0.8333, 0.5447], ["N", 0.0, 0.0, 0.5447], ["N", 0.1667, 0.3333, 0.5447], ["N", 0.3333, 0.6667, 0.5447], ["N", 0.3333, 0.1667, 0.5447], ["N", 0.5, 0.5, 0.5447], ["N", 0.6667, 0.8333, 0.5447], ["N", 0.5, 0.0, 0.5447], ["N", 0.6667, 0.3333, 0.5447], ["N", 0.8333, 0.6667, 0.5447], ["N", 0.8333, 0.1667, 0.5447], ["Ga", 0.0, 0.5, 0.5017], ["Ga", 0.1667, 0.8333, 0.5017], ["Ga", 0.0, 0.0, 0.5017], ["Ga", 0.1667, 0.3333, 0.5017], ["Ga", 0.3333, 0.6667, 0.5017], ["Ga", 0.3333, 0.1667, 0.5017], ["Ga", 0.5, 0.5, 0.5017], ["Ga", 0.6667, 0.8333, 0.5017], ["Ga", 0.5, 0.0, 0.5017], ["Ga", 0.6667, 0.3333, 0.5017], ["Ga", 0.8333, 0.6667, 0.5017], ["Ga", 0.8333, 0.1667, 0.5017], ["N", 0.1667, 0.6667, 0.4877], ["N", 0.3333, 1.0, 0.4877], ["N", 0.1667, 0.1667, 0.4877], ["N", 0.3333, 0.5, 0.4877], ["N", 0.5, 0.8333, 0.4877], ["N", 0.5, 0.3333, 0.4877], ["N", 0.6667, 0.6667, 0.4877], ["N", 0.8333, 1.0, 0.4877], ["N", 0.6667, 0.1667, 0.4877], ["N", 0.8333, 0.5, 0.4877], ["N", 0.0, 0.8333, 0.4877], ["N", 1.0, 0.3333, 0.4877], ["Ga", 0.1667, 0.6667, 0.4448], ["Ga", 0.3333, 1.0, 0.4448], ["Ga", 0.1667, 0.1667, 0.4448], ["Ga", 0.3333, 0.5, 0.4448], ["Ga", 0.5, 0.8333, 0.4448], ["Ga", 0.5, 0.3333, 0.4448], ["Ga", 0.6667, 0.6667, 0.4448], ["Ga", 0.8333, 1.0, 0.4448], ["Ga", 0.6667, 0.1667, 0.4448], ["Ga", 0.8333, 0.5, 0.4448], ["Ga", 0.0, 0.8333, 0.4448], ["Ga", 1.0, 0.3333, 0.4448], ["N", 0.0, 0.5, 0.4307], ["N", 0.1667, 0.8333, 0.4307], ["N", 0.0, 0.0, 0.4307], ["N", 0.1667, 0.3333, 0.4307], ["N", 0.3333, 0.6667, 0.4307], ["N", 0.3333, 0.1667, 0.4307], ["N", 0.5, 0.5, 0.4307], ["N", 0.6667, 0.8333, 0.4307], ["N", 0.5, 0.0, 0.4307], ["N", 0.6667, 0.3333, 0.4307], ["N", 0.8333, 0.6667, 0.4307], ["N", 0.8333, 0.1667, 0.4307], ["Ga", 0.0, 0.5, 0.3878], ["Ga", 0.1667, 0.8333, 0.3878], ["Ga", 0.0, 0.0, 0.3878], ["Ga", 0.1667, 0.3333, 0.3878], ["Ga", 0.3333, 0.6667, 0.3878], ["Ga", 0.3333, 0.1667, 0.3878], ["Ga", 0.5, 0.5, 0.3878], ["Ga", 0.6667, 0.8333, 0.3878], ["Ga", 0.5, 0.0, 0.3878], ["Ga", 0.6667, 0.3333, 0.3878], ["Ga", 0.8333, 0.6667, 0.3878], ["Ga", 0.8333, 0.1667, 0.3878], ["N", 0.1667, 0.6667, 0.3737], ["N", 0.3333, 1.0, 0.3737], ["N", 0.1667, 0.1667, 0.3737], ["N", 0.3333, 0.5, 0.3737], ["N", 0.5, 0.8333, 0.3737], ["N", 0.5, 0.3333, 0.3737], ["N", 0.6667, 0.6667, 0.3737], ["N", 0.8333, 1.0, 0.3737], ["N", 0.6667, 0.1667, 0.3737], ["N", 0.8333, 0.5, 0.3737], ["N", 0.0, 0.8333, 0.3737], ["N", 1.0, 0.3333, 0.3737], ["H", 0.3333, 1.0, 0.3513], ["H", 0.1667, 0.1667, 0.3513], ["H", 0.3333, 0.5, 0.3513], ["H", 0.5, 0.8333, 0.3513], ["H", 0.6667, 0.6667, 0.3513], ["H", 0.6667, 0.1667, 0.3513], ["H", 0.8333, 0.5, 0.3513], ["H", 0.0, 0.8333, 0.3513], ["H", 1.0, 0.3333, 0.3513], ["Ga", 0.9948, 0.4925, 0.0042], ["Ga", 0.1557, 0.8232, 0.9978], ["Ga", 0.9973, 0.0007, 0.0006], ["Ga", 0.1704, 0.332, 1.0], ["Ga", 0.3322, 0.6674, 0.9976], ["Ga", 0.3282, 0.1583, 0.9976], ["Ga", 0.4928, 0.4939, 0.9999], ["Ga", 0.6572, 0.8226, 0.0001], ["Ga", 0.4964, 0.9936, 0.9993], ["Ga", 0.6552, 0.3195, 0.0011], ["Ga", 0.8254, 0.6649, 0.0043], ["Ga", 0.8234, 0.149, 0.9998], ["N", 0.1622, 0.6602, 0.0133], ["N", 0.3259, 0.9894, 0.0126], ["N", 0.1679, 0.1663, 0.0145], ["N", 0.3306, 0.5022, 0.0135], ["N", 0.4925, 0.8281, 0.0145], ["N", 0.4913, 0.3263, 0.0143], ["N", 0.6564, 0.6582, 0.0157], ["N", 0.8266, 0.9878, 0.0153], ["N", 0.6643, 0.159, 0.0145], ["N", 0.8272, 0.4924, 0.0137], ["N", 0.9976, 0.8319, 0.0143], ["N", 0.9941, 0.3237, 0.0122], ["Ga", 0.1682, 0.6677, 0.0568], ["Ga", 0.3326, 0.9989, 0.0558], ["Ga", 0.168, 0.1668, 0.0568], ["Ga", 0.3337, 0.5013, 0.0565], ["Ga", 0.4989, 0.8329, 0.0567], ["Ga", 0.4976, 0.3322, 0.0567], ["Ga", 0.6641, 0.666, 0.0577], ["Ga", 0.8324, 0.9977, 0.0573], ["Ga", 0.6662, 0.165, 0.057], ["Ga", 0.8316, 0.4985, 0.0576], ["Ga", 0.0013, 0.8347, 0.057], ["Ga", 0.9993, 0.3305, 0.0568], ["N", 0.0, 0.5, 0.071], ["N", 0.1667, 0.8333, 0.071], ["N", 0.0, 0.0, 0.071], ["N", 0.1667, 0.3333, 0.071], ["N", 0.3333, 0.6667, 0.071], ["N", 0.3333, 0.1667, 0.071], ["N", 0.5, 0.5, 0.071], ["N", 0.6667, 0.8333, 0.071], ["N", 0.5, 0.0, 0.071], ["N", 0.6667, 0.3333, 0.071], ["N", 0.8333, 0.6667, 0.071], ["N", 0.8333, 0.1667, 0.071], ["Ga", 0.0, 0.5, 0.114], ["Ga", 0.1667, 0.8333, 0.114], ["Ga", 0.0, 0.0, 0.114], ["Ga", 0.1667, 0.3333, 0.114], ["Ga", 0.3333, 0.6667, 0.114], ["Ga", 0.3333, 0.1667, 0.114], ["Ga", 0.5, 0.5, 0.114], ["Ga", 0.6667, 0.8333, 0.114], ["Ga", 0.5, 0.0, 0.114], ["Ga", 0.6667, 0.3333, 0.114], ["Ga", 0.8333, 0.6667, 0.114], ["Ga", 0.8333, 0.1667, 0.114], ["N", 0.1667, 0.6667, 0.128], ["N", 0.3333, 1.0, 0.128], ["N", 0.1667, 0.1667, 0.128], ["N", 0.3333, 0.5, 0.128], ["N", 0.5, 0.8333, 0.128], ["N", 0.5, 0.3333, 0.128], ["N", 0.6667, 0.6667, 0.128], ["N", 0.8333, 1.0, 0.128], ["N", 0.6667, 0.1667, 0.128], ["N", 0.8333, 0.5, 0.128], ["N", 0.0, 0.8333, 0.128], ["N", 1.0, 0.3333, 0.128], ["Ga", 0.1667, 0.6667, 0.171], ["Ga", 0.3333, 1.0, 0.171], ["Ga", 0.1667, 0.1667, 0.171], ["Ga", 0.3333, 0.5, 0.171], ["Ga", 0.5, 0.8333, 0.171], ["Ga", 0.5, 0.3333, 0.171], ["Ga", 0.6667, 0.6667, 0.171], ["Ga", 0.8333, 1.0, 0.171], ["Ga", 0.6667, 0.1667, 0.171], ["Ga", 0.8333, 0.5, 0.171], ["Ga", 0.0, 0.8333, 0.171], ["Ga", 1.0, 0.3333, 0.171], ["N", 0.0, 0.5, 0.185], ["N", 0.1667, 0.8333, 0.185], ["N", 0.0, 0.0, 0.185], ["N", 0.1667, 0.3333, 0.185], ["N", 0.3333, 0.6667, 0.185], ["N", 0.3333, 0.1667, 0.185], ["N", 0.5, 0.5, 0.185], ["N", 0.6667, 0.8333, 0.185], ["N", 0.5, 0.0, 0.185], ["N", 0.6667, 0.3333, 0.185], ["N", 0.8333, 0.6667, 0.185], ["N", 0.8333, 0.1667, 0.185], ["Ga", 0.0, 0.5, 0.228], ["Ga", 0.1667, 0.8333, 0.228], ["Ga", 0.0, 0.0, 0.228], ["Ga", 0.1667, 0.3333, 0.228], ["Ga", 0.3333, 0.6667, 0.228], ["Ga", 0.3333, 0.1667, 0.228], ["Ga", 0.5, 0.5, 0.228], ["Ga", 0.6667, 0.8333, 0.228], ["Ga", 0.5, 0.0, 0.228], ["Ga", 0.6667, 0.3333, 0.228], ["Ga", 0.8333, 0.6667, 0.228], ["Ga", 0.8333, 0.1667, 0.228], ["N", 0.1667, 0.6667, 0.242], ["N", 0.3333, 1.0, 0.242], ["N", 0.1667, 0.1667, 0.242], ["N", 0.3333, 0.5, 0.242], ["N", 0.5, 0.8333, 0.242], ["N", 0.5, 0.3333, 0.242], ["N", 0.6667, 0.6667, 0.242], ["N", 0.8333, 1.0, 0.242], ["N", 0.6667, 0.1667, 0.242], ["N", 0.8333, 0.5, 0.242], ["N", 0.0, 0.8333, 0.242], ["N", 1.0, 0.3333, 0.242], ["H", 0.3333, 1.0, 0.2644], ["H", 0.1667, 0.1667, 0.2644], ["H", 0.3333, 0.5, 0.2644], ["H", 0.5, 0.8333, 0.2644], ["H", 0.6667, 0.6667, 0.2644], ["H", 0.6667, 0.1667, 0.2644], ["H", 0.8333, 0.5, 0.2644], ["H", 0.0, 0.8333, 0.2644], ["H", 1.0, 0.3333, 0.2644], ["N", 0.2917, 0.1217, 0.6571], ["Si", 0.4185, 0.5822, 0.6753], ["N", 0.1596, 0.3888, 0.9022], ["O", 0.7586, 0.8805, 0.9083], ["O", 0.8328, 0.0525, 0.799], ["O", 0.2409, 0.8554, 0.7836], ["N", 0.9464, 0.4512, 0.8812], ["O", 0.696, 0.4807, 0.7386], ["O", 0.1283, 0.3109, 0.7983], ["O", 0.738, 0.9649, 0.8513], ["N", 0.5289, 0.6656, 0.7041], ["O", 0.479, 0.7758, 0.8428], ["O", 0.6034, 0.9476, 0.7024], ["Hf", 0.1405, 0.9985, 0.9309], ["O", 0.9682, 0.9606, 0.8324], ["Si", 0.2052, 0.2714, 0.8884], ["O", 0.7224, 0.2144, 0.8552], ["Si", 0.6717, 0.193, 0.6657], ["Hf", 0.5588, 0.4377, 0.8747], ["O", 0.9072, 0.1585, 0.7406], ["O", 0.1851, 0.3503, 0.9596], ["Si", 0.1851, 0.6823, 0.9374], ["O", 0.1508, 0.6513, 0.8344], ["O", 0.1948, 0.2319, 0.7008], ["Si", 0.1532, 0.1061, 0.6767], ["Si", 0.6013, 0.4634, 0.7673], ["Hf", 0.8782, 0.5015, 0.6806], ["O", 0.3125, 0.6726, 0.9555], ["O", 0.8097, 0.8945, 0.7055], ["N", 0.6537, 0.5931, 0.9045], ["O", 0.3752, 0.0014, 0.7015], ["Hf", 0.6446, 0.4625, 0.9388], ["Hf", 0.6657, 0.0446, 0.7787], ["O", 0.1868, 0.0397, 0.7891], ["N", 0.7756, 0.2571, 0.7708], ["Hf", 0.4583, 0.6784, 0.7493], ["O", 0.5717, 0.3085, 0.908], ["N", 0.732, 0.2463, 0.7004], ["Si", 0.6196, 0.6135, 0.8076], ["O", 0.0285, 0.0906, 0.655], ["Hf", 0.5904, 0.013, 0.8563], ["N", 0.0413, 0.5436, 0.7776], ["Si", 0.4379, 0.6255, 0.8554], ["O", 0.3632, 0.9133, 0.8574], ["Hf", 0.3973, 0.1081, 0.7899], ["O", 0.0058, 0.2985, 0.6894], ["O", 0.6103, 0.2895, 0.9624], ["Si", 0.9252, 0.4288, 0.9181], ["Hf", 0.1527, 0.5458, 0.8735], ["O", 0.8723, 0.2682, 0.925], ["Si", 0.0925, 0.8721, 0.784], ["O", 0.3697, 0.3576, 0.9023], ["Hf", 0.1361, 0.697, 0.7476], ["O", 0.4059, 0.2495, 0.8176], ["O", 0.3448, 0.6796, 0.7834], ["Si", 0.1484, 0.3487, 0.7071], ["O", 0.0933, 0.9604, 0.6947], ["O", 0.0284, 0.0413, 0.9616], ["O", 0.6086, 0.7966, 0.9617], ["N", 0.8519, 0.5174, 0.9326], ["Hf", 0.2172, 0.6799, 0.6812], ["O", 0.2197, 0.2511, 0.8545], ["O", 0.9393, 0.7989, 0.9188], ["O", 0.9036, 0.4447, 0.825], ["Si", 0.4585, 0.9392, 0.721], ["Hf", 0.0177, 0.2112, 0.936], ["N", 0.8536, 0.6604, 0.667], ["Hf", 0.6582, 0.2693, 0.7404], ["O", 0.0393, 0.536, 0.6548], ["O", 0.2786, 0.5124, 0.8441], ["N", 0.0247, 0.8067, 0.7507], ["O", 0.576, 0.0231, 0.9037], ["O", 0.4828, 0.4845, 0.9591], ["Hf", 0.8407, 0.1207, 0.7018], ["N", 0.515, 0.0554, 0.7493], ["O", 0.3169, 0.1176, 0.958], ["Si", 0.3549, 0.0161, 0.6671], ["O", 0.4535, 0.4814, 0.6559], ["Hf", 0.9387, 0.7918, 0.7086], ["N", 0.5138, 0.0708, 0.6525], ["N", 0.0982, 0.1257, 0.9074], ["N", 0.514, 0.0122, 0.8108], ["O", 0.7142, 0.3474, 0.6514], ["Si", 0.9323, 0.6842, 0.9432], ["Hf", 0.4847, 0.1189, 0.9294], ["Si", 0.7902, 0.7581, 0.8983], ["O", 0.6763, 0.8399, 0.657], ["O", 0.4164, 0.627, 0.8913], ["N", 0.0307, 0.6349, 0.7083], ["O", 0.0715, 0.5135, 0.9388], ["Hf", 0.2992, 0.3549, 0.8182], ["O", 0.8225, 0.0924, 0.9612], ["Hf", 0.9963, 0.3274, 0.7714], ["O", 0.7842, 0.1459, 0.654], ["Si", 0.8183, 0.3813, 0.855], ["O", 0.2599, 0.4951, 0.6911], ["N", 0.521, 0.5461, 0.8399], ["Si", 0.0132, 0.5952, 0.8105], ["Si", 0.9831, 0.8296, 0.8444], ["O", 0.5025, 0.2891, 0.7651], ["O", 0.8048, 0.6682, 0.9646], ["N", 0.3719, 0.6854, 0.6558], ["Si", 0.2488, 0.8767, 0.8828], ["O", 0.608, 0.8575, 0.7577], ["N", 0.9988, 0.7507, 0.8129], ["Si", 0.8163, 0.9418, 0.8237], ["O", 0.1106, 0.8672, 0.867], ["O", 0.8435, 0.7513, 0.8655], ["Hf", 0.6659, 0.9538, 0.9354], ["O", 0.7195, 0.7801, 0.8108], ["Si", 0.6491, 0.8243, 0.6917], ["Hf", 0.3449, 0.7993, 0.8141], ["O", 0.5205, 0.9989, 0.9594], ["N", 0.1057, 0.7672, 0.9563], ["O", 0.6979, 0.5259, 0.7976], ["N", 0.3319, 0.7628, 0.7232], ["N", 0.2087, 0.7207, 0.901], ["O", 0.238, 0.8505, 0.6558], ["N", 0.3023, 0.0029, 0.9083], ["Hf", 0.3466, 0.501, 0.9276], ["O", 0.7163, 0.4452, 0.8573], ["O", 0.149, 0.403, 0.7399], ["N", 0.5063, 0.5452, 0.7766]]}, "definitions": "The barrier for holes is the channel's valence edge less the insulator's, and that for electrons is the insulator's conduction edge less the channel's. By our own rule, the glass's valence edge passes over one filled level for every 20 anions, which in oxides usually puts it 0.2 to 0.7 eV under the highest, and with nitrogen can put it further. Its conduction edge passes over up to as many empty levels that are spread over fewer than ten atoms.", "run_times": ["r²SCAN and HSE06 on the channel's crystal (4 atoms): 11 s on 16 vCPUs (Intel Xeon).", "melt, quench and vibrations of the glass with PET-MAD, 6 runs (115 atoms): 854 to 1,051 s each on 4 vCPUs (Intel Xeon).", "r²SCAN relaxation of the glass in the DFT code, 6 runs (115 atoms): 236 to 653 s each on 16 vCPUs (AMD EPYC, Intel Xeon).", "levels of the glass in the DFT code, once with HSE06 and twice with dielectric-dependent PBE0, 6 runs (115 atoms): 371 to 862 s each on 16 vCPUs (AMD EPYC, Intel Xeon).", "melt and quench of the insulator on the channel with PET-MAD, 10 runs (291 atoms): 964 to 4,633 s each on 16 vCPUs (AMD EPYC, Intel Xeon).", "r²SCAN relaxation of the stack in the DFT code, 10 runs (381 atoms): 353 to 936 s each on 16 vCPUs (AMD EPYC, Intel Xeon)."]}